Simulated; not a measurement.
{"formula": "YFeRhSi2", "space_group": "I-4m2", "property": "plasma frequency and Fermi velocity", "method": {"name": "r²SCAN", "program": "The DFT code and BoltzTraP2 26.3.1", "known_error": "In our tests on 28 metals, its plasma frequencies missed the measured ones by 13% in the median and were mostly too high, most of all in the magnets Fe and FeSn, at 1.7 and 2.6 times the measured."}, "notes": ["BoltzTraP2 interpolated the bands from 1014 irreducible k-points. The sums over the Fermi surface are at 300 K, without spin–orbit coupling, averaged over magnetic domains. The plasma frequency is Drude's, unscreened. All electrons are taken to have one mean free path λ, which isn't calculated. Correlations that make electrons heavier are left out.", "These are the figures of the magnetic order that is given, and can change much with that order.", "The remaining notes are on the crystal's structure and ground state.", "r²SCAN puts the magnetic metals Cr, Fe and Co too low in energy beside many of their compounds, so one that has been made can seem unstable, most of all where that element is among its competing phases.", "r²SCAN can give a metal moments that are too large, or that the real one lacks, and can choose the wrong order."], "values": {"plasma_frequency_eV": 2.98, "rms_fermi_velocity_1e5_m_per_s": 3.56, "resistivity_times_mean_free_path_1e-16_ohm_m2": 20.7, "lowest_plasma_frequency_eV": 2.76, "highest_plasma_frequency_eV": 3.38, "resistivity_times_mean_free_path_along_best_axis_1e-16_ohm_m2": 16.8, "resistivity_times_mean_free_path_along_worst_axis_1e-16_ohm_m2": 23.5}, "structure": {"cell": {"a": 4.016, "c": 9.769}, "sites": [["Y", "2a", 0, 0, 0], ["Fe", "2c", 0, 0.5, 0.25], ["Rh", "2d", 0, 0.5, 0.75], ["Si", "4e", 0, 0, 0.373]], "relaxed_in": "r²SCAN", "starting_structure": "a calculated one, made by putting other elements into a structure from the Materials Project or the Crystallography Open Database and relaxing it with the learned potential PET-OMat"}, "ground_state": {"method": "r²SCAN", "program": "dft", "energy_above_hull_meV_per_atom": 29, "magnetic_order": "antiferromagnetic"}, "notes_on_the_results": {"notes": ["The plasma frequency is 2.76 eV in the ab plane and 3.38 along c, with a root mean square of 2.98. On their own k-mesh, these sums have 0.42 states per eV and atom at the Fermi level.", "The resistivity times λ is 23.5 × 10⁻¹⁶ Ω m² in the ab plane and 16.8 along c, with a harmonic mean of 20.7."]}, "run_times": {"this_property": ["r²SCAN single point with band energies, 6 runs (10 atoms, 576 k-points, spin-polarised): from 30 s (bands at 134 k-points) to 62 s (bands at 507 k-points) on 16 vCPUs (AMD EPYC), summing to 4.9 min.", "BoltzTraP2, band interpolation and Boltzmann transport, 3 runs (10 atoms, 14 bands): from 4 s (134 irreducible k-points) to 7 s (1,014 irreducible k-points) on 4 vCPUs (AMD EPYC), summing to 15 s.", "Together these used 79 vCPU-minutes."]}}